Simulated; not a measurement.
{"series": "K through openings in monolayer 1H-TaS₂", "what_changes": "the opening", "about": "These values are gathered from the members' own records, and the series may have further members that aren't given here. A pair of members is compared in the methods that have both. The methods disagree on it if two put it in opposite orders, each by more than any stated margin, and it's otherwise too close to tell if one is within that margin. Signs are counted likewise. A percentage is null where the mean size is within the margin. Agreement between methods doesn't show that they're right.", "quantities": [{"quantity": "the barrier for one neutral atom to pass through, from where it lands on the upper face (0 where it falls into the opening; a low one can hide a deep trap, as it leaves out the energy to get away), in eV", "methods_and_checks": ["Plane-wave PAW DFT in our DFT code, on a neutral, free-standing sheet. r²SCAN+rVV10 (in TaS₂ and NbS₂, rev-vdW-DF2) relaxed the minima and paths, which the learned potential PET-MAD-S 1.6 proposed, and the other functionals are single points at its structures. The barriers are unchecked, as we found no measured one for a metal's passage through a known opening. Against related measurements, mostly on supported sheets or bulk crystals, r²SCAN+rVV10 missed two of our marks. Taking a top under the free atom's energy plus 0.3 eV as passable, it gave 4 of 5 reported outcomes (3 of them inferred with DFT's help), but not the only one that was blocked, Au at bilayer silica. For K on graphene it gave a binding 46% (0.46 eV) stronger, and a height just over 7% lower, than those on graphite, against marks of 25% and 7%. It met our marks on 6 bond lengths in graphene's holes (1.2% off on average; 4 are EXAFS fits of N-doped carbon powders) and on adatoms' sites and magnetism (5 of 6 right, but not Co's site). The search can miss a lower path or minimum. A second one, with other random starts and twice the effort, moved 5 of 58 random cases' barriers by over 0.1 eV: one down by 0.4 eV (53%), and four up by 8 to 14%. Another learned potential led DFT to a barrier over 0.1 eV lower in 2 of 27 (by 4 to 5%), and to such a deeper minimum in 1 of 28 (by 7% of its binding). Cells about twice as large moved 10 barriers by 0.05 eV on average (1.5% of their mean, but 45% of the smallest), and their binding energies by up to 7%, though the cases that depend most on the k-mesh weren't among them. In 4 cases VASP, on the same structures, differed by up to 0.02 eV in the barrier (at most 8%) and up to 0.13 eV in the binding energy (29% of that one)."], "members": [{"member": "O in place of one S of the upper face", "rev-vdW-DF2": 7.86, "r²SCAN+rVV10": 8.26, "RPBE": 7.87}, {"member": "no defect", "rev-vdW-DF2": 8.02, "r²SCAN+rVV10": 8.51, "RPBE": 8.18}, {"member": "one S vacancy in the upper face", "rev-vdW-DF2": 6.54, "r²SCAN+rVV10": 6.84, "RPBE": 6.7}, {"member": "one Ta vacancy", "rev-vdW-DF2": 2.05, "r²SCAN+rVV10": 2.11, "RPBE": 2.48}, {"member": "two S vacancies, one in each face and as close as they can be", "rev-vdW-DF2": 4.34, "r²SCAN+rVV10": 4.45, "RPBE": 4.6}], "agreement": {"margin": 0.1, "all methods": {"on_each_member's_sign": {"agree": 5, "disagree": 0}, "on_each_pair's_order": {"agree": 10, "disagree": 0}}, "r²SCAN+rVV10 against rev-vdW-DF2": {"on_each_member's_sign": {"agree": 5, "disagree": 0}, "on_each_pair's_order": {"agree": 10, "disagree": 0}, "mean_difference": 0.272, "mean_absolute_difference_as_percent_of_the_mean_size": 4.7, "mean_absolute_difference_in_changes_between_members_as_percent_of_their_mean_size": 7.4}, "RPBE against rev-vdW-DF2": {"on_each_member's_sign": {"agree": 5, "disagree": 0}, "on_each_pair's_order": {"agree": 10, "disagree": 0}, "mean_difference": 0.204, "mean_absolute_difference_as_percent_of_the_mean_size": 3.5, "mean_absolute_difference_in_changes_between_members_as_percent_of_their_mean_size": 6.1}}}, {"quantity": "the atom's binding energy in the deepest minimum that was found at the opening with the sheet's atoms in their places, from the free atom (positive where it binds), in eV", "methods_and_checks": ["Plane-wave PAW DFT in our DFT code, on a neutral, free-standing sheet. r²SCAN+rVV10 (in TaS₂ and NbS₂, rev-vdW-DF2) relaxed the minima and paths, which the learned potential PET-MAD-S 1.6 proposed, and the other functionals are single points at its structures. The barriers are unchecked, as we found no measured one for a metal's passage through a known opening. Against related measurements, mostly on supported sheets or bulk crystals, r²SCAN+rVV10 missed two of our marks. Taking a top under the free atom's energy plus 0.3 eV as passable, it gave 4 of 5 reported outcomes (3 of them inferred with DFT's help), but not the only one that was blocked, Au at bilayer silica. For K on graphene it gave a binding 46% (0.46 eV) stronger, and a height just over 7% lower, than those on graphite, against marks of 25% and 7%. It met our marks on 6 bond lengths in graphene's holes (1.2% off on average; 4 are EXAFS fits of N-doped carbon powders) and on adatoms' sites and magnetism (5 of 6 right, but not Co's site). The search can miss a lower path or minimum. A second one, with other random starts and twice the effort, moved 5 of 58 random cases' barriers by over 0.1 eV: one down by 0.4 eV (53%), and four up by 8 to 14%. Another learned potential led DFT to a barrier over 0.1 eV lower in 2 of 27 (by 4 to 5%), and to such a deeper minimum in 1 of 28 (by 7% of its binding). Cells about twice as large moved 10 barriers by 0.05 eV on average (1.5% of their mean, but 45% of the smallest), and their binding energies by up to 7%, though the cases that depend most on the k-mesh weren't among them. In 4 cases VASP, on the same structures, differed by up to 0.02 eV in the barrier (at most 8%) and up to 0.13 eV in the binding energy (29% of that one)."], "members": [{"member": "O in place of one S of the upper face", "rev-vdW-DF2": 3.66, "r²SCAN+rVV10": 3.84, "RPBE": 3.23}, {"member": "no defect", "rev-vdW-DF2": 3.41, "r²SCAN+rVV10": 3.51, "RPBE": 3.0}, {"member": "one S vacancy in the upper face", "note": "In rev-vdW-DF2 a minimum away from the opening lies 0.1 eV deeper.", "rev-vdW-DF2": 3.05, "r²SCAN+rVV10": 3.33, "RPBE": 2.68}, {"member": "one Ta vacancy", "rev-vdW-DF2": 3.42, "r²SCAN+rVV10": 3.77, "RPBE": 3.18}, {"member": "two S vacancies, one in each face and as close as they can be", "note": "In rev-vdW-DF2 a minimum with an atom of the sheet out of its place lies 0.33 eV deeper.", "rev-vdW-DF2": 3.12, "r²SCAN+rVV10": 3.37, "RPBE": 2.79}], "agreement": {"margin": 0.1, "all methods": {"on_each_member's_sign": {"agree": 5, "disagree": 0}, "on_each_pair's_order": {"agree": 7, "disagree": 0, "too_close_to_tell": 3}}, "r²SCAN+rVV10 against rev-vdW-DF2": {"on_each_member's_sign": {"agree": 5, "disagree": 0}, "on_each_pair's_order": {"agree": 7, "disagree": 0, "too_close_to_tell": 3}, "mean_difference": 0.232, "mean_absolute_difference_as_percent_of_the_mean_size": 7.0, "mean_absolute_difference_in_changes_between_members_as_percent_of_their_mean_size": 39.5}, "RPBE against rev-vdW-DF2": {"on_each_member's_sign": {"agree": 5, "disagree": 0}, "on_each_pair's_order": {"agree": 7, "disagree": 0, "too_close_to_tell": 3}, "mean_difference": -0.356, "mean_absolute_difference_as_percent_of_the_mean_size": 10.7, "mean_absolute_difference_in_changes_between_members_as_percent_of_their_mean_size": 30.3}}}]}